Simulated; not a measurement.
{"formula": "Rb4CdBr6", "space_group": "R-3c", "property": "electric field gradients and quadrupole couplings", "method": {"name": "r²SCAN+rVV10", "program": "dft", "known_error": "In our tests on 74 crystals, 83 quadrupole couplings of various elements lay typically 10% from the measured ones, and within 25% four times in five, though small ones can be far off."}, "notes": ["The gradients are for atoms at rest. Vzz is the tensor's principal value of largest size. A coupling is the size of eQVzz/h, for the isotope's tabulated quadrupole moment Q (Stone, IAEA, INDC(NDS)-0833, 2021). A site's number counts its element's sites in the structure's order.", "The remaining notes are on the crystal's structure and ground state.", "The gap of a halide in r²SCAN+rVV10 is typically 25 to 35% too narrow, by our tests."], "values": {"sites": {"Rb1": {"Vzz_1e21_V_per_m2": -4.69, "asymmetry": 0.0, "isotope": "87Rb", "quadrupole_coupling_size_MHz": 15.2, "highest_NQR_line_MHz": 7.58}, "Rb2": {"Vzz_1e21_V_per_m2": -2.43, "asymmetry": 0.09, "isotope": "87Rb", "quadrupole_coupling_size_MHz": 7.84, "highest_NQR_line_MHz": 3.92}, "Cd": {"Vzz_1e21_V_per_m2": -0.089, "asymmetry": 0.0}, "Br": {"Vzz_1e21_V_per_m2": 13.9, "asymmetry": 0.19, "Vzz_axis": "towards a neighbouring Cd", "isotope": "79Br", "quadrupole_coupling_size_MHz": 103, "highest_NQR_line_MHz": 52.0}}}, "structure": {"cell": {"a": 12.919, "c": 16.189}, "sites": [["Rb", "6a", 0, 0, 0.25], ["Rb", "18e", 0.3773, 0, 0.25], ["Cd", "6b", 0, 0, 0], ["Br", "36f", 0.0304, 0.1908, 0.4]], "relaxed_in": "r²SCAN+rVV10", "starting_structure": "a measured one from the Crystallography Open Database"}, "ground_state": {"method": "r²SCAN+rVV10", "program": "dft", "energy_above_hull_meV_per_atom": 0, "magnetic_order": "none"}, "notes_on_the_results": {"notes": ["By Löwdin's projections, Br's p orbital along the axis of Vzz holds 1.85 electrons, and the two across it 1.94 each on average. These counts move charge from anions to cations, so they compare only between sites with like neighbours, and to about 0.03 electron. In our tests an imbalance of under 0.2 electron followed the gradient poorly."]}, "run_times": {"this_property": ["r²SCAN+rVV10 single point with electric field gradients (22 atoms, 54 k-points): 13 s on 16 vCPUs (AMD EPYC).", "r²SCAN+rVV10 single point (22 atoms, 54 k-points): 16 s on 16 vCPUs (AMD EPYC).", "Together these used 7.7 vCPU-minutes."]}}